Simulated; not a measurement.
{"material": "amorphous SiO₂/largely crystalline HfO₂ with an oxide layer of 75% Mg and 25% V", "family": "dipole layers between amorphous silica and largely crystalline hafnia", "design": {"dopant": "V", "codopant": "Mg", "share": 75}, "added_cations_1e14_per_cm2": {"Mg": 5.44, "V": 1.81}, "method": "Learned potentials made this structure. NEP89 quenched the two films, and PET-MAD relaxed them, and then, with every mass set to 25 u, melted the middle of the stack at 5000 K, held it at 3200 K for 4.5 ps, cooled it to 1400 K in 9 ps and then to 100 K, and relaxed it. r²SCAN at 500 eV (PAW, Γ point, dipole correction) then relaxed it for up to 12 steps, towards 0.12 eV/Å. Atoms tagged 0 stayed where the potentials put them, and those tagged 2 moved as one body. The undoped stacks' and crystalline oxides' values were calculated beforehand in the DFT code, with the same PAW files. A threshold shift is the vacuum step of a blank, which is the same stack with a layer of HfO₂, less this stack's.", "check_against_measurements": "This method missed its check: for six elements, differences between mean shifts were 0.32 V off, where 0.25 was allowed and predicting no change gives 0.44. That supports a large change's direction, and not its size. The other quantities are unchecked. No measured shift was compared for V.", "limits": "There is no silicon channel, gate metal or fixed charge, and the layer was put at the interface by hand. The potentials have no explicit long-range electrostatics. PET-MAD's energies favour large dipoles more than r²SCAN's do, so it probably exaggerates differences between layers. The slab's free faces can set its gap. The melt's height is fixed by an assumed volume for each oxide, which the added thickness mostly repeats.", "note": "This is one small glass. Its step scatters from glass to glass by 0.6 to 1.2 V, depending on the layer, so only the mean of many is a prediction. A state's shares are as the DFT code divides it among the atoms, and another division would give other shares.", "zero_of_the_shifts": "The blank only adds HfO₂ to HfO₂, which should shift nothing, yet its vacuum step lies 0.26 ± 0.05 V from that of the stack with no layer, for an unknown cause. So the zero of these shifts is unsure by about that much, and those from the blank were mostly more negative than the measured ones.", "threshold_shift_of_all_cells_V": {"mean": -0.298, "standard_error": 0.081, "cells": 127, "mean_from_the_stack_with_no_layer": -0.029}, "r2SCAN": {"vacuum_step_hafnia_less_silica_eV": -1.377, "slab_gap_eV": 2.022, "highest_filled_state_shares": {"O": 0.95, "Si": 0.04, "Hf": 0.0, "Mg": 0.01, "V": 0.0}, "lowest_empty_state_shares": {"O": 0.21, "Si": 0.0, "Hf": 0.03, "Mg": 0.0, "V": 0.76}, "threshold_shift_V": -0.208, "largest_force_left_eV_per_angstrom": 0.111, "dopants": {"Mg": {"effective_coordination_number": 3.76, "oxygen_bond_angstrom": 1.986, "share_of_its_oxygens_on_Si": 0.56, "share_of_its_oxygens_on_Hf": 0.67}, "V": {"effective_coordination_number": 4.03, "oxygen_bond_angstrom": 1.734, "share_of_its_oxygens_on_Si": 0.11, "share_of_its_oxygens_on_Hf": 0.67}}, "Si_O_Si_bridges": 41, "oxygens_on_one_Si": 14, "O_O_bonds": 0}, "structure_from_the_learned_potentials": {"cell_angstrom": [10.5, 10.5, 29.0], "elements": "O O Si O O O O Si O O O Si O O O Si O Si Si O O O O O O O Si O Si Si O O O Si O O Si O Si O Si O O O O Si O O Si O Si O O O O Si O O Si O O Si Si O O Si Si O Si Si O O O Hf O Hf O Hf Hf Hf Hf Hf O O O O O Hf O O O O O O O Hf O Hf O Hf O Hf O O Hf O Hf O Hf O O O Hf O O O O Hf O O O O O Hf O Hf Hf O O O Hf O Hf O O O O Hf O Hf O O O O Mg O O O Mg O O O O V O O Mg O Mg O Mg Mg V", "tags": "0111011001111001111101001101100101010000011001100000110001111011000011011112221212222212111212112221222111221211112221221212112112111111222221211111111111111111111", "positions_angstrom": [[8.967, 6.445, 8.451], [7.573, 9.484, 12.333], [1.573, 3.198, 12.106], [4.885, 7.014, 9.773], [9.405, 0.626, 8.337], [8.496, 4.798, 13.188], [9.262, 4.78, 10.565], [9.169, 3.607, 6.582], [5.308, 5.463, 5.623], [5.446, 3.083, 13.751], [9.908, 6.681, 12.289], [8.971, 6.14, 16.578], [5.179, 8.673, 11.544], [7.286, 8.563, 8.215], [1.901, 3.538, 7.864], [1.621, 0.382, 11.665], [8.694, 0.613, 10.75], [2.066, 4.341, 9.244], [9.759, 10.453, 9.757], [3.105, 9.203, 9.918], [4.008, 9.13, 7.704], [3.633, 4.737, 9.426], [6.119, 5.39, 8.056], [0.86, 5.498, 9.124], [4.129, 3.344, 16.123], [3.226, 0.753, 11.475], [3.455, 10.267, 8.699], [7.956, 1.566, 13.104], [3.976, 8.019, 10.66], [6.698, 5.622, 6.504], [3.082, 10.198, 5.542], [0.782, 0.235, 10.26], [2.336, 0.606, 7.875], [7.582, 0.568, 11.95], [7.866, 4.524, 6.157], [1.03, 1.711, 12.412], [9.377, 0.523, 6.71], [7.292, 7.122, 6.148], [1.704, 3.716, 6.261], [3.676, 7.601, 5.408], [1.979, 0.696, 6.281], [1.262, 9.588, 12.563], [6.781, 7.19, 12.984], [3.804, 6.419, 7.588], [4.608, 0.813, 9.222], [4.481, 3.739, 12.539], [6.071, 0.764, 11.357], [8.884, 2.026, 6.258], [8.414, 7.812, 9.125], [9.402, 3.874, 8.167], [4.685, 5.792, 8.779], [0.396, 0.261, 6.133], [1.738, 3.381, 10.497], [2.911, 3.483, 12.954], [2.661, 4.949, 5.699], [9.754, 5.168, 9.072], [0.123, 4.007, 5.9], [0.492, 4.294, 12.572], [5.341, 2.656, 15.358], [4.772, 5.272, 12.487], [7.562, 7.566, 10.505], [7.172, 8.71, 6.581], [9.667, 5.066, 12.098], [4.723, 2.873, 11.17], [8.358, 9.813, 6.212], [4.127, 9.036, 6.087], [3.829, 6.07, 6.005], [2.122, 2.226, 5.705], [6.732, 8.232, 11.754], [4.657, 1.284, 10.819], [5.762, 9.239, 5.915], [9.639, 8.816, 9.536], [9.535, 10.056, 17.7], [7.271, 3.419, 17.997], [1.681, 7.213, 13.919], [3.872, 9.454, 22.057], [0.371, 5.572, 23.537], [2.119, 1.617, 23.16], [1.763, 6.587, 15.794], [7.368, 4.21, 22.067], [5.61, 6.057, 19.459], [2.12, 6.869, 23.165], [9.11, 5.62, 21.585], [7.372, 8.017, 23.592], [9.108, 0.369, 21.574], [0.37, 8.015, 23.588], [2.195, 9.788, 18.076], [0.37, 4.206, 22.062], [7.366, 9.917, 19.94], [0.367, 9.72, 19.934], [5.643, 4.749, 17.856], [5.623, 8.339, 21.776], [6.873, 3.128, 15.833], [2.119, 5.619, 21.582], [3.885, 1.781, 19.684], [0.5, 8.598, 18.121], [7.368, 2.764, 23.589], [7.37, 9.455, 22.057], [9.116, 3.093, 21.773], [8.912, 6.077, 19.565], [9.119, 8.339, 21.773], [0.369, 9.454, 22.058], [7.364, 0.322, 23.531], [0.34, 4.419, 19.852], [8.472, 6.9, 13.843], [7.706, 1.817, 19.16], [9.116, 1.619, 23.159], [5.618, 3.093, 21.776], [3.88, 8.504, 18.283], [5.621, 5.621, 21.583], [3.829, 4.526, 19.837], [7.316, 7.084, 19.768], [2.193, 0.656, 19.507], [5.611, 2.229, 18.051], [3.871, 0.32, 23.53], [2.122, 3.09, 21.77], [0.37, 2.763, 23.582], [9.091, 0.402, 19.465], [5.617, 0.37, 21.572], [3.87, 8.014, 23.587], [7.638, 6.261, 15.624], [2.12, 8.34, 21.773], [0.297, 6.999, 19.485], [5.622, 6.868, 23.17], [4.064, 8.944, 15.985], [3.84, 3.279, 18.16], [5.618, 1.615, 23.16], [9.829, 2.957, 17.577], [3.964, 9.766, 19.941], [0.362, 0.322, 23.53], [5.732, 0.733, 19.486], [0.959, 8.436, 16.138], [2.099, 5.88, 19.454], [0.332, 1.774, 19.665], [1.964, 4.546, 17.907], [8.593, 5.089, 17.748], [7.367, 5.573, 23.547], [9.119, 6.87, 23.169], [3.867, 2.762, 23.589], [3.87, 4.206, 22.064], [2.117, 0.367, 21.577], [5.386, 7.283, 17.797], [3.87, 5.572, 23.539], [3.676, 6.165, 15.333], [3.541, 6.469, 13.338], [2.076, 2.12, 17.986], [9.302, 8.527, 14.518], [10.275, 5.814, 15.692], [1.138, 7.653, 12.049], [3.804, 7.076, 19.789], [2.251, 7.184, 17.811], [6.785, 9.25, 15.665], [9.174, 7.492, 17.474], [0.632, 3.143, 18.529], [5.367, 10.076, 17.861], [7.38, 4.463, 19.867], [7.549, 3.219, 13.856], [5.155, 1.034, 15.343], [8.611, 9.09, 16.259], [2.919, 7.216, 11.547], [0.694, 8.974, 14.332], [5.416, 6.071, 16.26], [5.362, 9.97, 16.104]]}, "structure_after_r2SCAN": {"cell_angstrom": [10.5, 10.5, 29.0], "elements": "O O Si O O O O Si O O O Si O O O Si O Si Si O O O O O O O Si O Si Si O O O Si O O Si O Si O Si O O O O Si O O Si O Si O O O O Si O O Si O O Si Si O O Si Si O Si Si O O O Hf O Hf O Hf Hf Hf Hf Hf O O O O O Hf O O O O O O O Hf O Hf O Hf O Hf O O Hf O Hf O Hf O O O Hf O O O O Hf O O O O O Hf O Hf Hf O O O Hf O Hf O O O O Hf O Hf O O O O Mg O O O Mg O O O O V O O Mg O Mg O Mg Mg V", "tags": "0111011001111001111101001101100101010000011001100000110001111011000011011112221212222212111212112221222111221211112221221212112112111111222221211111111111111111111", "positions_angstrom": [[8.967, 6.445, 8.451], [7.612, 9.484, 12.326], [1.596, 3.2, 12.105], [4.893, 7.018, 9.766], [9.405, 0.626, 8.337], [8.532, 4.813, 13.206], [9.278, 4.798, 10.578], [9.169, 3.607, 6.582], [5.308, 5.463, 5.623], [5.47, 3.082, 13.782], [9.955, 6.688, 12.317], [9.091, 6.132, 16.604], [5.213, 8.68, 11.541], [7.286, 8.563, 8.215], [1.901, 3.538, 7.864], [1.641, 0.382, 11.668], [8.719, 0.622, 10.749], [2.066, 4.341, 9.242], [9.775, 10.454, 9.752], [3.121, 9.197, 9.92], [4.008, 9.13, 7.704], [3.63, 4.742, 9.428], [6.119, 5.39, 8.056], [0.86, 5.498, 9.124], [4.204, 3.33, 16.192], [3.251, 0.739, 11.482], [3.455, 10.267, 8.699], [7.982, 1.564, 13.101], [4.003, 8.024, 10.666], [6.698, 5.622, 6.504], [3.082, 10.198, 5.542], [0.798, 0.223, 10.265], [2.336, 0.606, 7.875], [7.607, 0.57, 11.942], [7.866, 4.524, 6.157], [1.055, 1.714, 12.41], [9.377, 0.523, 6.71], [7.292, 7.122, 6.148], [1.704, 3.716, 6.261], [3.676, 7.601, 5.408], [1.979, 0.696, 6.281], [1.297, 9.596, 12.579], [6.808, 7.215, 13.009], [3.804, 6.419, 7.588], [4.608, 0.813, 9.222], [4.512, 3.728, 12.554], [6.096, 0.754, 11.346], [8.884, 2.026, 6.258], [8.414, 7.812, 9.125], [9.402, 3.874, 8.167], [4.685, 5.792, 8.779], [0.396, 0.261, 6.133], [1.757, 3.377, 10.497], [2.937, 3.476, 12.953], [2.661, 4.949, 5.699], [9.754, 5.168, 9.072], [0.123, 4.007, 5.9], [0.518, 4.298, 12.575], [5.397, 2.655, 15.386], [4.816, 5.257, 12.501], [7.575, 7.55, 10.509], [7.172, 8.71, 6.581], [9.695, 5.079, 12.11], [4.752, 2.861, 11.188], [8.358, 9.813, 6.212], [4.127, 9.036, 6.087], [3.829, 6.07, 6.005], [2.122, 2.226, 5.705], [6.762, 8.236, 11.754], [4.678, 1.276, 10.82], [5.762, 9.239, 5.915], [9.637, 8.82, 9.526], [9.595, 10.067, 17.753], [7.348, 3.457, 18.031], [1.758, 7.255, 13.964], [3.966, 9.529, 22.105], [0.464, 5.648, 23.585], [2.213, 1.693, 23.209], [1.87, 6.641, 15.833], [7.461, 4.285, 22.115], [5.709, 6.094, 19.504], [2.214, 6.945, 23.213], [9.204, 5.695, 21.634], [7.466, 8.093, 23.64], [9.202, 0.444, 21.622], [0.464, 8.091, 23.636], [2.285, 9.81, 18.136], [0.464, 4.282, 22.111], [7.458, 9.975, 19.991], [0.46, 9.77, 19.98], [5.732, 4.781, 17.893], [5.717, 8.415, 21.825], [6.928, 3.124, 15.859], [2.213, 5.694, 21.63], [3.973, 1.826, 19.746], [0.582, 8.634, 18.165], [7.461, 2.84, 23.638], [7.463, 9.531, 22.106], [9.21, 3.169, 21.822], [9.015, 6.104, 19.592], [9.213, 8.415, 21.822], [0.463, 9.53, 22.107], [7.458, 0.398, 23.58], [0.421, 4.46, 19.895], [8.504, 6.923, 13.857], [7.821, 1.862, 19.176], [9.209, 1.694, 23.208], [5.712, 3.168, 21.824], [3.962, 8.531, 18.339], [5.715, 5.697, 21.632], [3.939, 4.581, 19.887], [7.425, 7.116, 19.792], [2.282, 0.694, 19.55], [5.704, 2.259, 18.125], [3.965, 0.395, 23.578], [2.215, 3.165, 21.819], [0.464, 2.838, 23.631], [9.186, 0.454, 19.511], [5.711, 0.445, 21.62], [3.964, 8.09, 23.636], [7.754, 6.251, 15.656], [2.214, 8.415, 21.821], [0.396, 7.041, 19.536], [5.715, 6.944, 23.218], [4.111, 8.943, 16.024], [3.924, 3.298, 18.227], [5.712, 1.691, 23.208], [9.976, 2.969, 17.585], [4.071, 9.822, 19.985], [0.456, 0.398, 23.578], [5.819, 0.758, 19.526], [1.039, 8.483, 16.188], [2.194, 5.92, 19.499], [0.424, 1.823, 19.732], [2.057, 4.565, 17.978], [8.699, 5.087, 17.778], [7.46, 5.648, 23.596], [9.212, 6.945, 23.218], [3.96, 2.837, 23.638], [3.964, 4.282, 22.112], [2.211, 0.442, 21.626], [5.471, 7.313, 17.846], [3.964, 5.647, 23.587], [3.772, 6.177, 15.363], [3.626, 6.485, 13.366], [2.168, 2.138, 18.041], [9.361, 8.516, 14.568], [10.419, 5.812, 15.757], [1.195, 7.659, 12.099], [3.893, 7.13, 19.851], [2.348, 7.209, 17.854], [6.841, 9.219, 15.707], [9.273, 7.483, 17.506], [0.736, 3.175, 18.581], [5.43, 10.12, 17.877], [7.455, 4.509, 19.909], [7.596, 3.216, 13.873], [5.223, 1.027, 15.374], [8.676, 9.078, 16.317], [2.97, 7.221, 11.582], [0.747, 9.015, 14.376], [5.502, 6.093, 16.31], [5.419, 9.96, 16.125]]}, "run_times": ["melt and quench of 2 cells with the learned potential PET-MAD, 64 runs (163 atoms): 3,228 to 6,364 s each on 4 vCPUs (AMD EPYC, Intel Xeon).", "r²SCAN relaxation, 128 runs (163 atoms): 107 to 753 s each on 16 vCPUs (AMD EPYC, Intel Xeon).", "HSE06 single point, 4 runs (163 atoms): 547 to 902 s each on 16 vCPUs (AMD EPYC, Intel Xeon)."]}